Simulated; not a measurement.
{"formula": "La2CoAgC", "space_group": "P4/mmm", "property": "magnetocrystalline anisotropy and orbital moments", "method": {"name": "r²SCAN with spin–orbit coupling, in the projected form, by second variation, summed by tetrahedra", "program": "dft", "known_error": "On 20 ferromagnetic metals in our tests, given their measured structures and orders, it had the measured easy direction for 16 and the anisotropy constant within a factor of two for 10, but another order can reverse its sign. r²SCAN has no unique form for spins that can tilt. On 60 random magnets with small cells, in the DFT code but with smearing, older PAW data and coarser k-meshes, the spin–orbit part in its multicollinear form, which we trust less, differed from the projected form's by a median of 21%, and had the other sign for 6. In the projected form, second variation came within 10% of self-consistent runs for 56 of the 58 of those that had both."}, "notes": ["The anisotropy is for 0 K, and includes the dipolar energy. We haven't tested the orbital moments against measurements.", "The remaining notes are on the crystal's structure and ground state.", "r²SCAN can give a metal moments that are too large, or that the real one lacks, and can choose the wrong order."], "structure": {"cell": {"a": 5.405, "c": 3.654}, "sites": [["La", "2e", 0, 0.5, 0.5], ["Co", "1a", 0, 0, 0], ["Ag", "1c", 0.5, 0.5, 0], ["C", "1b", 0, 0, 0.5]], "relaxed_in": "r²SCAN", "starting_structure": "a calculated one from the Open Quantum Materials Database"}, "values": {"anisotropy_constant_MJ_per_m3": 0.065, "anisotropy_energy_meV_per_magnetic_atom": 0.043, "easy_axis": "c", "direction_is_clear_of_the_k_point_error": true, "orbital_moments_μB": {"spins along c": {"Co": 0.069}, "spins along a": {"Co": 0.054}}}, "ground_state": {"method": "r²SCAN", "program": "dft", "energy_above_hull_meV_per_atom": 0, "magnetic_order": "antiferromagnetic"}, "notes_on_the_results": {"notes": ["In the calculated order, spins are opposed in all of the Co–Co pairs at 3.65 Å. The real crystal's pattern can be another.", "Spin–orbit coupling is added to the collinear state by second variation. In r²SCAN the spin moments within atomic spheres are Co ±1.14 μB.", "The easy axis is c. Spins at right angles to it, along a, cost 0.043 meV per magnetic atom more, so K = 0.065 MJ/m³, to within about 0.031 from the k-points and how they are summed.", "In meV per magnetic atom, the energy along a less that along c is made of +0.090 from spin–orbit coupling in second variation with smearing, −0.041 from removing the smearing and −0.006 from the dipolar fields between the atoms (without a sample's shape). Half the change in each element's spin–orbit energy is La +0.015, Co +0.127, Ag −0.054, C −0.002. That splits what two elements cause together equally between them, and would add up to the first part if second order were exact.", "Orbital moments are means over a site's atoms, projected on orthogonalised (Löwdin) atomic orbitals, in second variation, and positive where parallel to the atom's spin.", "The dipolar part is summed over the spin density of the run without spin–orbit coupling. It leaves out each atom's field on itself, taking an atom to be all the points that lie nearest to it. With touching spheres as the atoms, it would be −0.008 meV per magnetic atom, in place of −0.006.", "In its projected form, r²SCAN sees the spin density only along the direction that is being tested, so a tilt of the spins away from that direction has no exchange field.", "The finest k-mesh has 1,960 points. The directions' energies are summed on it by tetrahedra, which have no smearing but converge more slowly with the k-mesh. The density, the spin and orbital moments and the elements' shares have a Gaussian smearing of 0.1 eV. The PAW data and the cutoff, of 561 eV, are the defaults of the DFT code."]}, "run_times": {"this_property": ["r²SCAN single point (10 atoms, 245 k-points, spin-polarised): 24 s on 4 vCPUs (Intel Xeon).", "NumPy and SciPy, dipolar sum over the spin density: 5 s on 4 vCPUs (Intel Xeon).", "r²SCAN single point with force-theorem magnetic anisotropy, continued from the converged state (10 atoms, 245 k-points, 1,960-point k-mesh for the non-self-consistent bands, spin-polarised): 5.8 min on 4 vCPUs (Intel Xeon).", "Together these used 25 vCPU-minutes."]}}